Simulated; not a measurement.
{"step": "SiI2* → SiI* + I*", "face": "NiSi(010)", "about": "Part of a network of reactions for the thermal atomic layer deposition of NiSi on itself. The slab was cut from the crystal at rev-vdW-DF2's lattice (a = 5.156, b = 3.364, c = 5.600 Å), and is 6.7 Å thick, with its lowest 40% of atoms held and Ni and Si outermost. In rev-vdW-DF2 its surface energy is 16% above that of the lowest face that was tried, (111), at chemical potentials midway between those of the film's equilibria with its two neighbouring solids. In rev-vdW-DF2's tests of this slab with Cl, CO and an adatom, a finer k-mesh than the energies' moved an energy of adsorption by up to 0.01 eV (0.9%), a wider cell (where the site was the same) by 0.05 eV (3.9%), and more held layers by 0.03 eV (2.3%), where the percentages are of those energies' mean size. Large adsorbates in the wide cell also shift the top atoms sideways, by up to 0.5 Å, which those tests don't cover. ", "method": "Plane-wave PAW DFT in our DFT code. rev-vdW-DF2 made the structures and vibrations, from starts that learned potentials proposed, and r²SCAN+rVV10, optB88-vdW and RPBE are single points on those structures. optB88-vdW is close kin to rev-vdW-DF2, so their agreement shows little, and RPBE has no dispersion, so it binds large fragments too weakly. A star marks what is adsorbed. Each fragment is alone in its cell on a clean face, where a film that grows is crowded and rough. Energies are electronic, with no zero-point energy unless they say so. The slab is Ni40Si40, with its lowest 32 atoms held, in a cell of 1.16 nm² by 22.5 Å, with a dipole correction. Its k-mesh is 2×2 shifted for structures and 3×3 shifted for energies, which are extrapolated from a Gaussian smearing of 0.2 eV. Each energy had a search for lower electronic states. rev-vdW-DF2's also tested for a magnet, and the other methods have spin only where it found one. Wavenumbers are with the slab held still, so by the reduced mass the stretch of a bond to one of its atoms is too low, by up to about half where that atom is much the lighter. Reactants and products are each at their lowest found, and apart, from runs that aren't among those timed here. Free molecules and solids were relaxed in rev-vdW-DF2 too, in cells and meshes of their own, and each method has one cutoff for them and the slab. Atoms count as bonded within 1.22 times the sum of their covalent radii plus 0.1 Å, and hollows of different stacking aren't told apart.", "search": "The learned potential PET-MAD began 18 scans and 40 guesses with the bonds half made, and refined the lowest, which it also tried at 24 other places. Another learned potential climbed from 32 copies of the lowest tops. DFT tried 5 of the lowest paths, and a lower one may exist. Moves between sites and conformers are taken to be faster than the step. One calculator jumped between all these structures, which is the likely cause of any warning on its trajectory's energy.", "known_errors": ["Against 15 barriers of small molecules on Ru, Rh, Ir and NiAl, derived from measurements (three are those of functionals that match molecular beams, one of them RPBE), the mean absolute error was 0.41 eV (46% of the mean size) in rev-vdW-DF2, 0.50 (55%) in r²SCAN+rVV10, 0.35 (39%) in optB88-vdW and 0.16 (18%) in RPBE. On average rev-vdW-DF2 put the 7 from the gas 0.56 eV (77%) too low, the 5 splittings on the surface 0.29 eV (31%) too low and the 3 recombinations 0.28 eV (22%) too high. In rev-vdW-DF2, 29 differences between them of over 0.2 eV (0.87 on average) were 58% off, and 86% had the right sign. So rev-vdW-DF2 missed our pass mark (0.2 eV and 25%, with differences under 50% off and 85% right in sign). RPBE met it. Trends between faces are barely tested. No measured case had a halogen, a precursor or a large ligand, or was on Mo or a silicide.", "A random 162 steps were searched again on PET-MAD alone, about three times as hard and from another seed. In rev-vdW-DF2 its top was over 0.1 eV lower (about 14% of a typical barrier) in 24, and that much higher in 11. Only 10 of the lower ones were converged saddles that lead to the products, and those were at most 0.5 eV lower.", "As a test of the program alone, VASP made r²SCAN+rVV10 single points on the same structures for 1099 steps of smaller fragments without spin. Its barriers differed from our DFT code's by a mean 0.004 eV (0.6% of their mean size), and by at most 0.03."], "outcome": "The top is a saddle that was converged on DFT's forces, with a negative curvature along its mode. DFT relaxations from its two sides gave the structures before and after it. Those could stop at 0.05 eV/Å, so either may be a shelf and no true minimum.", "top_above_the_reactants_eV": {"rev-vdW-DF2": 0.19, "r²SCAN+rVV10": 0.27, "optB88-vdW": 0.22, "RPBE": 0.19, "range": "0.08 eV, 37% of their mean size (0.08 eV without RPBE)"}, "top_above_the_free_molecule_eV": {"rev-vdW-DF2": -2.93, "r²SCAN+rVV10": -3.33, "optB88-vdW": -2.82, "RPBE": -1.88, "range": "1.45 eV, 53% of their mean size (0.51 eV without RPBE)", "signs": "agree"}, "reaction_energy_eV": {"rev-vdW-DF2": -0.27, "r²SCAN+rVV10": -0.28, "optB88-vdW": -0.24, "RPBE": -0.42, "range": "0.18 eV, 60% of their mean size (0.04 eV without RPBE)", "signs": "agree"}, "rates": {"about": "By transition-state theory, at kT/h over the highest in free energy of the top and the two sides, with no tunnelling, diffusion or count of equivalent paths. Where two fragments meet, a constant is per site, and is to be multiplied by both coverages. The adsorbate's atoms vibrate harmonically on a rigid slab, with imaginary modes and those under 50 cm⁻¹ raised to that, which understates the entropy of what is loosely bound.", "°C": [200, 300, 400], "forward": {"rev-vdW-DF2_zero_point_change_to_the_top_eV": -0.01, "rev-vdW-DF2_prefactor_over_the_top_at_300_°C_per_s": "4.1e+12", "log10_rate_constant_per_s": {"rev-vdW-DF2": [10.7, 11.1, 11.3], "r²SCAN+rVV10": [9.8, 10.3, 10.7], "optB88-vdW": [10.3, 10.8, 11.1], "RPBE": [10.7, 11.0, 11.3], "range": [0.9, 0.8, 0.6], "range_without_RPBE": [0.9, 0.8, 0.6]}}, "backward": {"rev-vdW-DF2_zero_point_change_to_the_top_eV": -0.01, "rev-vdW-DF2_prefactor_over_the_top_at_300_°C_per_s": "3.6e+12", "log10_rate_constant_per_s": {"rev-vdW-DF2": [7.7, 8.6, 9.2], "r²SCAN+rVV10": [6.8, 7.8, 8.5], "optB88-vdW": [7.7, 8.6, 9.2], "RPBE": [6.1, 7.2, 8.0], "range": [1.6, 1.4, 1.2], "range_without_RPBE": [0.9, 0.8, 0.7]}}, "from_the_gas": {"about": "Of an ideal gas that is trapped at every collision, and then either leaves or takes this step, on 15 sites a nm².", "collisions_per_site_and_s_at_10_Pa": [4800.0, 4400.0, 4000.0], "log10_chance_per_collision": {"rev-vdW-DF2": [0.0, 0.0, 0.0], "r²SCAN+rVV10": [0.0, 0.0, 0.0], "optB88-vdW": [0.0, 0.0, 0.0], "RPBE": [0.0, 0.0, 0.0], "range": [0.0, 0.0, 0.0], "range_without_RPBE": [0.0, 0.0, 0.0]}}}, "in_rev-vdW-DF2": {"apart": {"SiI2*": "I to 1 Ni (×2); Si to 2 Si", "I*": "I to 1 Ni and 2 Si", "SiI*": "Si to 2 Ni and 2 Si"}, "along_the_path": {"before": {"eV_against_the_top_on_the_structures_mesh": -0.19, "parting_Si2–I3_Å": 2.59, "bonded": "I to 1 Ni (×2); Si to 2 Si"}, "top": {"eV_against_the_top_on_the_structures_mesh": 0.0, "parting_Si2–I3_Å": 3.06, "bonded": "I to 1 Ni (×2); Si to 1 Ni and 2 Si"}, "after": {"eV_against_the_top_on_the_structures_mesh": -0.52, "parting_Si2–I3_Å": 4.16, "bonded": "Si to 2 Ni and 2 Si; I to 2 Ni and 1 Si"}}, "at_the_top": {"bonds_to_the_slab_Å": {"I1–Ni(s)": [2.78], "Si2–Si(s)": [2.31, 2.34], "Si2–Ni(s)": [2.69], "I3–Ni(s)": [2.58]}, "own_bonds_Å": {"I1–Si2": 2.56, "Si2–I3": 3.06}, "bader_charge_e": -0.31, "bader_charges_e": {"I1": -0.32, "Si2": 0.32, "I3": -0.32}, "work_function_eV": {"clean": 5.01, "with_it": 4.96}, "d_band_centre_of_the_bonded_atoms_when_clean_eV": -1.77, "largest_move_of_a_slab_atom_Å": 0.31, "wavenumbers_cm-1": "110i 32 36 45 51 102 110 327 358", "structure_Å": "I1 0.00 0.00 2.90; Si2 -1.53 1.27 1.29; I3 -3.79 3.02 2.38; Ni(s) 0.38 -0.24 0.16; Si(s) -0.90 3.11 0.00; Si(s) -3.29 0.56 -0.02; Ni(s) -4.78 2.31 0.11"}}, "notes": ["No barrier was sought between the gas and its adsorbed state."], "run_times": ["a search for a fragment's poses with the learned potential PET-MAD (83 atoms): 480 s on 16 vCPUs (AMD EPYC).", "a search for a step's saddles with the learned potential PET-MAD (83 atoms): 646 s on 16 vCPUs (AMD EPYC).", "rev-vdW-DF2 search for a saddle and its ends in our DFT code, with the learned potential PET-MAD choosing the steps, 2 runs (83 atoms): 722 to 2,968 s each on 16 vCPUs (Intel Xeon).", "rev-vdW-DF2 relaxation of a slab in our DFT code (80 atoms): 40 s on 16 vCPUs (Intel Xeon).", "rev-vdW-DF2 single point on a slab in our DFT code, with a search for lower electronic states, 3 runs (80 to 83 atoms): 25 to 307 s each on 16 vCPUs (AMD EPYC, Intel Xeon).", "r²SCAN+rVV10 single point on a slab in our DFT code, with a search for lower electronic states, 2 runs (80 to 83 atoms): 136 to 243 s each on 16 vCPUs (AMD EPYC, Intel Xeon).", "optB88-vdW single point on a slab in our DFT code, with a search for lower electronic states, 2 runs (80 to 83 atoms): 40 to 48 s each on 16 vCPUs (AMD EPYC, Intel Xeon).", "RPBE single point on a slab in our DFT code, with a search for lower electronic states, 2 runs (80 to 83 atoms): 28 to 41 s each on 16 vCPUs (AMD EPYC).", "searches for saddles and their ends with a learned potential, and not DFT (83 atoms): 16 s on one shared H100.", "rev-vdW-DF2 force constants of an adsorbate by finite differences in our DFT code (83 atoms): 272 s on 16 vCPUs (Intel Xeon)."]}